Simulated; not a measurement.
{"series": "Ions by the loss of Cl from SiHₙClI, in the gas", "what_changes": "the number of H ligands, n", "about": "These values are gathered from the members' own records, and the series may have further members that aren't given here. A pair of members is compared in the methods that have both. The methods disagree on it if two put it in opposite orders, each by more than any stated margin, and it's otherwise too close to tell if one is within that margin. Signs are counted likewise. A percentage is null where the mean size is within the margin. Agreement between methods doesn't show that they're right.", "quantities": [{"quantity": "the threshold at 0 K of dissociative attachment, with the electron on what is lost, in eV", "methods_and_checks": ["A threshold is the least energy that an electron has to bring for the parts at rest, with no barrier or resonance calculated, and a negative one means that the step gives out energy. Single points in PySCF, in a triple-zeta basis with diffuse functions (quadruple zeta for CCSD(T)), on ωB97X-D3(BJ) structures, with a shared spin–orbit shift and, unless the value is vertical, zero-point energy. A member may never have been made. Each ion has the lowest form that any start reached. Other isomers weren't searched for, and may lie lower. Thresholds of attachment aren't checked against measurements."], "members": [{"member": "e⁻ + SiClI → SiI + Cl⁻", "ωB97M-V": 0.81, "PBE0-D3(BJ)": 0.74, "r²SCAN-D4": 0.71, "B2GP-PLYP-D3(BJ)": 0.73, "CCSD(T)": 0.71}, {"member": "e⁻ + SiHClI → SiHI + Cl⁻", "ωB97M-V": -0.35, "PBE0-D3(BJ)": -0.04, "r²SCAN-D4": 0.05, "B2GP-PLYP-D3(BJ)": -0.18, "CCSD(T)": -0.28}, {"member": "e⁻ + SiH2ClI → SiH2I + Cl⁻", "ωB97M-V": 1.06, "PBE0-D3(BJ)": 0.96, "r²SCAN-D4": 0.89, "B2GP-PLYP-D3(BJ)": 1.0, "CCSD(T)": 1.04}], "agreement": {"margin": 0.05, "all methods": {"on_each_member's_sign": {"agree": 2, "disagree": 0, "too_close_to_tell": 1}, "on_each_pair's_order": {"agree": 3, "disagree": 0}}, "PBE0-D3(BJ) against ωB97M-V": {"on_each_member's_sign": {"agree": 2, "disagree": 0, "too_close_to_tell": 1}, "on_each_pair's_order": {"agree": 3, "disagree": 0}, "mean_difference": 0.0467, "mean_absolute_difference_as_percent_of_the_mean_size": 21.6, "mean_absolute_difference_in_changes_between_members_as_percent_of_their_mean_size": 29.1}, "r²SCAN-D4 against ωB97M-V": {"on_each_member's_sign": {"agree": 2, "disagree": 0, "too_close_to_tell": 1}, "on_each_pair's_order": {"agree": 3, "disagree": 0}, "mean_difference": 0.0433, "mean_absolute_difference_as_percent_of_the_mean_size": 30.2, "mean_absolute_difference_in_changes_between_members_as_percent_of_their_mean_size": 40.4}, "B2GP-PLYP-D3(BJ) against ωB97M-V": {"on_each_member's_sign": {"agree": 3, "disagree": 0}, "on_each_pair's_order": {"agree": 3, "disagree": 0}, "mean_difference": 0.01, "mean_absolute_difference_as_percent_of_the_mean_size": 14.0, "mean_absolute_difference_in_changes_between_members_as_percent_of_their_mean_size": 17.7}, "CCSD(T) against ωB97M-V": {"on_each_member's_sign": {"agree": 3, "disagree": 0}, "on_each_pair's_order": {"agree": 3, "disagree": 0}, "mean_difference": -0.0167, "mean_absolute_difference_as_percent_of_the_mean_size": 8.6, "mean_absolute_difference_in_changes_between_members_as_percent_of_their_mean_size": 12.1}}}, {"quantity": "the threshold at 0 K of dissociative ionisation, in eV", "methods_and_checks": ["A threshold is the least energy that an electron has to bring for the parts at rest, with no barrier or resonance calculated, and a negative one means that the step gives out energy. Single points in PySCF, in a triple-zeta basis with diffuse functions (quadruple zeta for CCSD(T)), on ωB97X-D3(BJ) structures, with a shared spin–orbit shift and, unless the value is vertical, zero-point energy. A member may never have been made. Each ion has the lowest form that any start reached. Other isomers weren't searched for, and may lie lower. The check that follows covers only the members that are marked as within it. On 16 measured thresholds of dissociative ionisation (of halomethanes, three hydrides and three carbonyls), ωB97M-V is off by a mean of 0.25 eV (2.1%), which passes the limit of 3% that was set beforehand, as do its trends."], "members": [{"member": "e⁻ + SiClI → SiI⁺ + Cl + 2 e⁻", "ωB97M-V": 11.48, "PBE0-D3(BJ)": 11.59, "r²SCAN-D4": 11.63, "B2GP-PLYP-D3(BJ)": 11.39, "CCSD(T)": 11.42}, {"member": "e⁻ + SiHClI → SiHI⁺ + Cl + 2 e⁻", "ωB97M-V": 12.04, "PBE0-D3(BJ)": 12.12, "r²SCAN-D4": 12.16, "B2GP-PLYP-D3(BJ)": 11.97, "CCSD(T)": 12.02}, {"member": "e⁻ + SiH2ClI → SiH2I⁺ + Cl + 2 e⁻", "ωB97M-V": 12.21, "PBE0-D3(BJ)": 12.22, "r²SCAN-D4": 12.26, "B2GP-PLYP-D3(BJ)": 12.09, "CCSD(T)": 12.17}], "agreement": {"margin": 0.05, "all methods": {"on_each_member's_sign": {"agree": 3, "disagree": 0}, "on_each_pair's_order": {"agree": 3, "disagree": 0}}, "PBE0-D3(BJ) against ωB97M-V": {"on_each_member's_sign": {"agree": 3, "disagree": 0}, "on_each_pair's_order": {"agree": 3, "disagree": 0}, "mean_difference": 0.0667, "mean_absolute_difference_as_percent_of_the_mean_size": 0.6, "mean_absolute_difference_in_changes_between_members_as_percent_of_their_mean_size": 13.7}, "r²SCAN-D4 against ωB97M-V": {"on_each_member's_sign": {"agree": 3, "disagree": 0}, "on_each_pair's_order": {"agree": 3, "disagree": 0}, "mean_difference": 0.107, "mean_absolute_difference_as_percent_of_the_mean_size": 0.9, "mean_absolute_difference_in_changes_between_members_as_percent_of_their_mean_size": 13.7}, "B2GP-PLYP-D3(BJ) against ωB97M-V": {"on_each_member's_sign": {"agree": 3, "disagree": 0}, "on_each_pair's_order": {"agree": 3, "disagree": 0}, "mean_difference": -0.0933, "mean_absolute_difference_as_percent_of_the_mean_size": 0.8, "mean_absolute_difference_in_changes_between_members_as_percent_of_their_mean_size": 6.8}, "CCSD(T) against ωB97M-V": {"on_each_member's_sign": {"agree": 3, "disagree": 0}, "on_each_pair's_order": {"agree": 3, "disagree": 0}, "mean_difference": -0.04, "mean_absolute_difference_as_percent_of_the_mean_size": 0.3, "mean_absolute_difference_in_changes_between_members_as_percent_of_their_mean_size": 5.5}}}, {"quantity": "the threshold at 0 K of dissociative attachment, with the electron on what remains, in eV", "methods_and_checks": ["A threshold is the least energy that an electron has to bring for the parts at rest, with no barrier or resonance calculated, and a negative one means that the step gives out energy. Single points in PySCF, in a triple-zeta basis with diffuse functions (quadruple zeta for CCSD(T)), on ωB97X-D3(BJ) structures, with a shared spin–orbit shift and, unless the value is vertical, zero-point energy. A member may never have been made. Each ion has the lowest form that any start reached. Other isomers weren't searched for, and may lie lower. Thresholds of attachment aren't checked against measurements."], "members": [{"member": "e⁻ + SiClI → SiI⁻ + Cl", "ωB97M-V": 2.98, "PBE0-D3(BJ)": 2.69, "r²SCAN-D4": 2.65, "B2GP-PLYP-D3(BJ)": 2.8, "CCSD(T)": 2.72}, {"member": "e⁻ + SiHClI → SiHI⁻ + Cl", "ωB97M-V": 1.83, "PBE0-D3(BJ)": 1.88, "r²SCAN-D4": 1.94, "B2GP-PLYP-D3(BJ)": 1.89, "CCSD(T)": 1.77}, {"member": "e⁻ + SiH2ClI → SiH2I⁻ + Cl", "ωB97M-V": 2.38, "PBE0-D3(BJ)": 2.41, "r²SCAN-D4": 2.46, "B2GP-PLYP-D3(BJ)": 2.45, "CCSD(T)": 2.38}], "agreement": {"margin": 0.05, "all methods": {"on_each_member's_sign": {"agree": 3, "disagree": 0}, "on_each_pair's_order": {"agree": 3, "disagree": 0}}, "PBE0-D3(BJ) against ωB97M-V": {"on_each_member's_sign": {"agree": 3, "disagree": 0}, "on_each_pair's_order": {"agree": 3, "disagree": 0}, "mean_difference": -0.07, "mean_absolute_difference_as_percent_of_the_mean_size": 5.1, "mean_absolute_difference_in_changes_between_members_as_percent_of_their_mean_size": 29.6}, "r²SCAN-D4 against ωB97M-V": {"on_each_member's_sign": {"agree": 3, "disagree": 0}, "on_each_pair's_order": {"agree": 3, "disagree": 0}, "mean_difference": -0.0467, "mean_absolute_difference_as_percent_of_the_mean_size": 7.2, "mean_absolute_difference_in_changes_between_members_as_percent_of_their_mean_size": 38.3}, "B2GP-PLYP-D3(BJ) against ωB97M-V": {"on_each_member's_sign": {"agree": 3, "disagree": 0}, "on_each_pair's_order": {"agree": 3, "disagree": 0}, "mean_difference": -0.0167, "mean_absolute_difference_as_percent_of_the_mean_size": 4.3, "mean_absolute_difference_in_changes_between_members_as_percent_of_their_mean_size": 21.7}, "CCSD(T) against ωB97M-V": {"on_each_member's_sign": {"agree": 3, "disagree": 0}, "on_each_pair's_order": {"agree": 3, "disagree": 0}, "mean_difference": -0.107, "mean_absolute_difference_as_percent_of_the_mean_size": 4.5, "mean_absolute_difference_in_changes_between_members_as_percent_of_their_mean_size": 22.6}}}]}